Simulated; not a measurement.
{"formula": "NaH3Se2O6", "space_group": "P2_1/c", "property": "infrared spectrum", "method": {"name": "r²SCAN, from the harmonic vibrations at Γ and the Born charges", "program": "dft", "known_error": "In our tests of r²SCAN on 200 measured infrared and Raman lines of 41 crystals, half of the frequencies were within 1.6% and nine in ten within 7%, soft ones worst, but no intensity was compared with a measurement."}, "notes": ["By symmetry, the optical modes are 15Ag + 15Bg, seen in Raman spectra alone; and 20Au + 19Bu, seen in infrared spectra alone.", "Only a few kinds of bond are examined in naming a mode's motion, so it may also stretch others.", "The lines are at their harmonic, transverse frequencies, and a negative one is imaginary. Stability away from Γ wasn't calculated. Intensities are areas, averaged over directions and for a mole of the formula as it's written. A relative one has the largest as 100, and is null where symmetry forbids the line. Brackets give the direction of the field that is absorbed. Only the main shares of the kinetic energy are given.", "The remaining notes are on the crystal's structure and ground state.", "The gap in r²SCAN is typically 20 to 30% too narrow, by our tests."], "caution": "Some of these results are doubtful; see the notes after them.", "structure": {"cell": {"a": 5.804, "b": 4.853, "c": 11.564, "beta": 118.19}, "sites": [["Na", "2a", 0, 0, 0], ["H", "2b", 0.5, 0, 0], ["H", "4e", 0.2774, 0.0424, 0.6653], ["Se", "4e", 0.3274, 0.6195, 0.832], ["O", "4e", 0.1463, 0.7089, 0.1936], ["O", "4e", 0.332, 0.6741, 0.4531], ["O", "4e", 0.3519, 0.2099, 0.6415]], "relaxed_in": "r²SCAN", "starting_structure": "a calculated one from the Materials Cloud three-dimensional crystals database, as copied in the data set Massive Atomic Diversity"}, "values": {"infrared_active_lines": 39, "strongest_line_cm-1": null, "as_calculated_for_the_unstable_structure": {"strongest_line_cm-1": null, "its_intensity_km_per_mol": null, "total_intensity_km_per_mol": 20269, "highest_polar_longitudinal_frequency_cm-1": 2829, "lines": [{"frequency_cm-1": -738, "symmetry": "Bu (⊥ b)", "relative_intensity": 100, "raman_active": false, "kinetic_energy": "H 73%, O 20%", "motion": "stretches O–H antisymmetrically"}, {"frequency_cm-1": -302, "symmetry": "Au (∥ b)", "relative_intensity": 45, "raman_active": false, "kinetic_energy": "H 43%, Na 30%, O 18%"}, {"frequency_cm-1": 50, "symmetry": "Au (∥ b)", "relative_intensity": 0, "raman_active": false, "kinetic_energy": "Se 52%, O 40%", "motion": "shifts H₃Se₂O₆ groups"}, {"frequency_cm-1": 65, "symmetry": "Bg", "relative_intensity": null, "raman_active": true, "kinetic_energy": "Se 67%, O 32%", "motion": "turns H₃Se₂O₆ groups"}, {"frequency_cm-1": 77, "symmetry": "Ag", "relative_intensity": null, "raman_active": true, "kinetic_energy": "Se 62%, O 38%", "motion": "turns H₃Se₂O₆ groups"}, {"frequency_cm-1": 85, "symmetry": "Bu (⊥ b)", "relative_intensity": 0, "raman_active": false, "kinetic_energy": "O 54%, Se 26%, Na 18%"}, {"frequency_cm-1": 97, "symmetry": "Au (∥ b)", "relative_intensity": 0, "raman_active": false, "kinetic_energy": "Se 45%, O 37%, Na 17%", "motion": "shifts H₃Se₂O₆ groups"}, {"frequency_cm-1": 100, "symmetry": "Bg", "relative_intensity": null, "raman_active": true, "kinetic_energy": "Se 52%, O 47%", "motion": "turns H₃Se₂O₆ groups"}, {"frequency_cm-1": 105, "symmetry": "Bu (⊥ b)", "relative_intensity": 0, "raman_active": false, "kinetic_energy": "O 56%, Se 27%, Na 16%"}, {"frequency_cm-1": 111, "symmetry": "Bg", "relative_intensity": null, "raman_active": true, "kinetic_energy": "O 96%", "motion": "bends H₃Se₂O₆ groups"}, {"frequency_cm-1": 113, "symmetry": "Ag", "relative_intensity": null, "raman_active": true, "kinetic_energy": "Se 71%, O 28%", "motion": "turns H₃Se₂O₆ groups"}, {"frequency_cm-1": 123, "symmetry": "Ag", "relative_intensity": null, "raman_active": true, "kinetic_energy": "O 91%", "motion": "bends H₃Se₂O₆ groups"}, {"frequency_cm-1": 126, "symmetry": "Au (∥ b)", "relative_intensity": 0, "raman_active": false, "kinetic_energy": "O 64%, Na 20%", "motion": "bends H₃Se₂O₆ groups"}, {"frequency_cm-1": 139, "symmetry": "Bu (⊥ b)", "relative_intensity": 0, "raman_active": false, "kinetic_energy": "O 90%", "motion": "bends H₃Se₂O₆ groups"}, {"frequency_cm-1": 140, "symmetry": "Ag", "relative_intensity": null, "raman_active": true, "kinetic_energy": "O 56%, Se 43%", "motion": "bends H₃Se₂O₆ groups"}, {"frequency_cm-1": 142, "symmetry": "Au (∥ b)", "relative_intensity": 0, "raman_active": false, "kinetic_energy": "O 72%, Se 22%", "motion": "bends H₃Se₂O₆ groups"}, {"frequency_cm-1": 147, "symmetry": "Bg", "relative_intensity": null, "raman_active": true, "kinetic_energy": "O 83%, Se 15%", "motion": "turns H₃Se₂O₆ groups"}, {"frequency_cm-1": 171, "symmetry": "Bu (⊥ b)", "relative_intensity": 0, "raman_active": false, "kinetic_energy": "Na 64%, O 31%"}, {"frequency_cm-1": 173, "symmetry": "Au (∥ b)", "relative_intensity": 0, "raman_active": false, "kinetic_energy": "Na 66%, O 28%"}, {"frequency_cm-1": 184, "symmetry": "Bu (⊥ b)", "relative_intensity": 2, "raman_active": false, "kinetic_energy": "Na 71%, O 17%"}, {"frequency_cm-1": 194, "symmetry": "Bg", "relative_intensity": null, "raman_active": true, "kinetic_energy": "Se 76%, O 24%", "motion": "bends H₃Se₂O₆ groups"}, {"frequency_cm-1": 201, "symmetry": "Au (∥ b)", "relative_intensity": 0, "raman_active": false, "kinetic_energy": "Na 80%"}, {"frequency_cm-1": 212, "symmetry": "Bu (⊥ b)", "relative_intensity": 1, "raman_active": false, "kinetic_energy": "Na 89%"}, {"frequency_cm-1": 232, "symmetry": "Ag", "relative_intensity": null, "raman_active": true, "kinetic_energy": "O 69%, Se 30%", "motion": "bends H₃Se₂O₆ groups"}, {"frequency_cm-1": 269, "symmetry": "Au (∥ b)", "relative_intensity": 4, "raman_active": false, "kinetic_energy": "O 87%", "motion": "bends H₃Se₂O₆ groups"}, {"frequency_cm-1": 274, "symmetry": "Bu (⊥ b)", "relative_intensity": 1, "raman_active": false, "kinetic_energy": "O 60%, Se 20%, Na 17%", "motion": "bends H₃Se₂O₆ groups"}, {"frequency_cm-1": 288, "symmetry": "Au (∥ b)", "relative_intensity": 11, "raman_active": false, "kinetic_energy": "O 48%, Na 39%"}, {"frequency_cm-1": 316, "symmetry": "Ag", "relative_intensity": null, "raman_active": true, "kinetic_energy": "O 84%", "motion": "bends H₃Se₂O₆ groups"}, {"frequency_cm-1": 324, "symmetry": "Bg", "relative_intensity": null, "raman_active": true, "kinetic_energy": "O 85%", "motion": "bends H₃Se₂O₆ groups"}, {"frequency_cm-1": 335, "symmetry": "Ag", "relative_intensity": null, "raman_active": true, "kinetic_energy": "O 94%", "motion": "bends H₃Se₂O₆ groups"}, {"frequency_cm-1": 337, "symmetry": "Bg", "relative_intensity": null, "raman_active": true, "kinetic_energy": "O 85%", "motion": "bends H₃Se₂O₆ groups"}, {"frequency_cm-1": 340, "symmetry": "Au (∥ b)", "relative_intensity": 1, "raman_active": false, "kinetic_energy": "O 90%", "motion": "bends H₃Se₂O₆ groups"}, {"frequency_cm-1": 349, "symmetry": "Bu (⊥ b)", "relative_intensity": 0, "raman_active": false, "kinetic_energy": "O 87%", "motion": "bends H₃Se₂O₆ groups"}, {"frequency_cm-1": 351, "symmetry": "Bu (⊥ b)", "relative_intensity": 3, "raman_active": false, "kinetic_energy": "O 83%", "motion": "bends H₃Se₂O₆ groups"}, {"frequency_cm-1": 385, "symmetry": "Ag", "relative_intensity": null, "raman_active": true, "kinetic_energy": "O 74%, Se 24%", "motion": "bends H₃Se₂O₆ groups"}, {"frequency_cm-1": 395, "symmetry": "Au (∥ b)", "relative_intensity": 3, "raman_active": false, "kinetic_energy": "O 75%", "motion": "bends H₃Se₂O₆ groups"}, {"frequency_cm-1": 419, "symmetry": "Bg", "relative_intensity": null, "raman_active": true, "kinetic_energy": "O 85%", "motion": "bends H₃Se₂O₆ groups"}, {"frequency_cm-1": 424, "symmetry": "Au (∥ b)", "relative_intensity": 4, "raman_active": false, "kinetic_energy": "O 58%, H 17%", "motion": "bends H₃Se₂O₆ groups"}, {"frequency_cm-1": 425, "symmetry": "Bu (⊥ b)", "relative_intensity": 3, "raman_active": false, "kinetic_energy": "O 82%", "motion": "bends H₃Se₂O₆ groups"}, {"frequency_cm-1": 547, "symmetry": "Bg", "relative_intensity": null, "raman_active": true, "kinetic_energy": "O 92%", "motion": "stretches Se–O antisymmetrically"}, {"frequency_cm-1": 549, "symmetry": "Ag", "relative_intensity": null, "raman_active": true, "kinetic_energy": "O 92%"}, {"frequency_cm-1": 621, "symmetry": "Ag", "relative_intensity": null, "raman_active": true, "kinetic_energy": "O 84%", "motion": "stretches Se–O"}, {"frequency_cm-1": 636, "symmetry": "Bg", "relative_intensity": null, "raman_active": true, "kinetic_energy": "O 85%", "motion": "stretches Se–O"}, {"frequency_cm-1": 642, "symmetry": "Bu (⊥ b)", "relative_intensity": 10, "raman_active": false, "kinetic_energy": "O 81%, Se 15%", "motion": "stretches Se–O"}, {"frequency_cm-1": 646, "symmetry": "Au (∥ b)", "relative_intensity": 3, "raman_active": false, "kinetic_energy": "O 78%, Se 17%", "motion": "stretches Se–O"}, {"frequency_cm-1": 800, "symmetry": "Ag", "relative_intensity": null, "raman_active": true, "kinetic_energy": "O 82%, Se 17%", "motion": "stretches Se–O"}, {"frequency_cm-1": 805, "symmetry": "Au (∥ b)", "relative_intensity": 4, "raman_active": false, "kinetic_energy": "O 84%", "motion": "stretches Se–O"}, {"frequency_cm-1": 816, "symmetry": "Bu (⊥ b)", "relative_intensity": 5, "raman_active": false, "kinetic_energy": "O 74%", "motion": "stretches Se–O"}, {"frequency_cm-1": 830, "symmetry": "Au (∥ b)", "relative_intensity": 13, "raman_active": false, "kinetic_energy": "O 50%, H 35%", "motion": "stretches Se–O"}, {"frequency_cm-1": 839, "symmetry": "Ag", "relative_intensity": null, "raman_active": true, "kinetic_energy": "O 90%"}, {"frequency_cm-1": 840, "symmetry": "Bg", "relative_intensity": null, "raman_active": true, "kinetic_energy": "O 86%"}, {"frequency_cm-1": 848, "symmetry": "Bg", "relative_intensity": null, "raman_active": true, "kinetic_energy": "O 65%, H 22%", "motion": "stretches Se–O"}, {"frequency_cm-1": 857, "symmetry": "Bu (⊥ b)", "relative_intensity": 1, "raman_active": false, "kinetic_energy": "O 63%, H 20%, Se 17%", "motion": "stretches Se–O"}, {"frequency_cm-1": 906, "symmetry": "Ag", "relative_intensity": null, "raman_active": true, "kinetic_energy": "H 94%", "motion": "bends H₃Se₂O₆ groups"}, {"frequency_cm-1": 916, "symmetry": "Bu (⊥ b)", "relative_intensity": 6, "raman_active": false, "kinetic_energy": "H 89%", "motion": "bends H₃Se₂O₆ groups"}, {"frequency_cm-1": 923, "symmetry": "Au (∥ b)", "relative_intensity": 5, "raman_active": false, "kinetic_energy": "H 89%", "motion": "bends H₃Se₂O₆ groups"}, {"frequency_cm-1": 953, "symmetry": "Bg", "relative_intensity": null, "raman_active": true, "kinetic_energy": "H 71%, O 25%", "motion": "bends H₃Se₂O₆ groups"}, {"frequency_cm-1": 1080, "symmetry": "Bu (⊥ b)", "relative_intensity": 0, "raman_active": false, "kinetic_energy": "H 97%", "motion": "bends H₃Se₂O₆ groups"}, {"frequency_cm-1": 1081, "symmetry": "Au (∥ b)", "relative_intensity": 1, "raman_active": false, "kinetic_energy": "H 97%", "motion": "bends H₃Se₂O₆ groups"}, {"frequency_cm-1": 1339, "symmetry": "Bu (⊥ b)", "relative_intensity": 4, "raman_active": false, "kinetic_energy": "H 95%", "motion": "bends H₃Se₂O₆ groups"}, {"frequency_cm-1": 1340, "symmetry": "Bg", "relative_intensity": null, "raman_active": true, "kinetic_energy": "H 95%", "motion": "bends H₃Se₂O₆ groups"}, {"frequency_cm-1": 1342, "symmetry": "Ag", "relative_intensity": null, "raman_active": true, "kinetic_energy": "H 96%", "motion": "bends H₃Se₂O₆ groups"}, {"frequency_cm-1": 1344, "symmetry": "Au (∥ b)", "relative_intensity": 0, "raman_active": false, "kinetic_energy": "H 96%", "motion": "bends H₃Se₂O₆ groups"}, {"frequency_cm-1": 1468, "symmetry": "Au (∥ b)", "relative_intensity": 0, "raman_active": false, "kinetic_energy": "H 96%", "motion": "bends H₃Se₂O₆ groups"}, {"frequency_cm-1": 1469, "symmetry": "Bu (⊥ b)", "relative_intensity": 1, "raman_active": false, "kinetic_energy": "H 96%", "motion": "bends H₃Se₂O₆ groups"}, {"frequency_cm-1": 2679, "symmetry": "Ag", "relative_intensity": null, "raman_active": true, "kinetic_energy": "H 92%", "motion": "stretches O–H"}, {"frequency_cm-1": 2682, "symmetry": "Au (∥ b)", "relative_intensity": 68, "raman_active": false, "kinetic_energy": "H 92%", "motion": "stretches O–H"}, {"frequency_cm-1": 2746, "symmetry": "Bu (⊥ b)", "relative_intensity": 66, "raman_active": false, "kinetic_energy": "H 93%", "motion": "stretches O–H"}, {"frequency_cm-1": 2759, "symmetry": "Bg", "relative_intensity": null, "raman_active": true, "kinetic_energy": "H 93%", "motion": "stretches O–H"}]}}, "ground_state": {"method": "r²SCAN", "program": "dft", "energy_above_hull_meV_per_atom": 0, "magnetic_order": "none"}, "notes_on_the_results": {"notes": ["The mode at 738i cm⁻¹ would give the strongest line if its frequency were real. No line or strength counts as a value, since the structure is unstable.", "The Born charges, as means over directions and each element's atoms, are 1.18 for Na, 0.89 for H, 2.54 for Se and −1.49 for O. A line's dipole needn't follow from the mean Born charges, since their principal values run from −0.06 to 2.82 for H, from 1.78 to 3.19 for Se and from −2.90 to −0.87 for O.", "An imaginary frequency means that in r²SCAN the crystal would distort along that vibration. Moving the atoms along the vibration at 738i cm⁻¹ would lower the space group to Pc.", "A proton lies in a short hydrogen bond, which harmonic vibrations describe poorly."]}, "run_times": {"this_property": ["r²SCAN DFPT Γ-point phonons, permittivity and Born charges with their ground state (24 atoms, 36 k-points, further k-points of its own for the field's response): 44 s on 16 vCPUs (AMD EPYC)."]}}